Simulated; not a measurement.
{"formula": "Lu(NH3)Cl3", "space_group": "P-1", "property": "electric field gradients and quadrupole couplings", "method": {"name": "r²SCAN+rVV10", "program": "dft", "known_error": "In our tests on 74 crystals, 83 quadrupole couplings of various elements lay typically 10% from the measured ones, and within 25% four times in five, though small ones can be far off."}, "notes": ["The gradients are for atoms at rest. Vzz is the tensor's principal value of largest size. A coupling is the size of eQVzz/h, for the isotope's tabulated quadrupole moment Q (Stone, IAEA, INDC(NDS)-0833, 2021). A site's number counts its element's sites in the structure's order.", "Spin–orbit coupling is left out, which can move the gradients at and beside Lu. In our tests it moved some heavy elements' by next to nothing, and Bi's in Bi₂Se₃ by over half.", "Our tests had no ²H, and no ¹⁴N in a molecule. Where water or a CH₃, NH₃ or NH₄ group turns, a measured coupling is an average, and can be far smaller.", "The remaining notes are on the crystal's structure and ground state.", "The gap in r²SCAN+rVV10 is typically 20 to 30% too narrow, by our tests."], "caution": "Some of these results are doubtful; see the notes after them.", "structure": {"cell": {"a": 7.072, "b": 9.276, "c": 9.301, "alpha": 72.12, "beta": 79.08, "gamma": 77.72}, "sites": [["Lu", "2i", 0.0834, 0.198, 0.4403], ["Lu", "2i", 0.4024, 0.3063, 0.0464], ["N", "2i", 0.3059, 0.285, 0.537], ["N", "2i", 0.2862, 0.8025, 0.0457], ["H", "2i", 0.1747, 0.7758, 0.0087], ["H", "2i", 0.2904, 0.4024, 0.5036], ["H", "2i", 0.2885, 0.2541, 0.6536], ["H", "2i", 0.2587, 0.7685, 0.1622], ["H", "2i", 0.2664, 0.92, 0.015], ["H", "2i", 0.4488, 0.2465, 0.5043], ["Cl", "2i", 0.0885, 0.4266, 0.1971], ["Cl", "2i", 0.1078, 0.9509, 0.6676], ["Cl", "2i", 0.2136, 0.6709, 0.4303], ["Cl", "2i", 0.2242, 0.1879, 0.9173], ["Cl", "2i", 0.4008, 0.0744, 0.2884], ["Cl", "2i", 0.412, 0.5556, 0.8253]], "relaxed_in": "r²SCAN+rVV10", "starting_structure": "a guess, made by putting other elements into another crystal's structure, and relaxing or resizing it with learned potentials"}, "values": {"sites": {"Lu1": {"Vzz_1e21_V_per_m2": 6.94, "asymmetry": 0.87, "isotope": "175Lu", "quadrupole_coupling_size_MHz": 586, "highest_NQR_line_MHz": 115}, "Lu2": {"Vzz_1e21_V_per_m2": 6.93, "asymmetry": 0.83, "isotope": "175Lu", "quadrupole_coupling_size_MHz": 585, "highest_NQR_line_MHz": 116}, "N1": {"Vzz_1e21_V_per_m2": -5.64, "asymmetry": 0.1, "isotope": "14N", "quadrupole_coupling_size_MHz": 2.79, "highest_NQR_line_MHz": 2.16}, "N2": {"Vzz_1e21_V_per_m2": -5.66, "asymmetry": 0.09, "isotope": "14N", "quadrupole_coupling_size_MHz": 2.8, "highest_NQR_line_MHz": 2.16}, "H1": {"Vzz_1e21_V_per_m2": 3.48, "asymmetry": 0.07, "isotope": "2H", "quadrupole_coupling_size_MHz": 0.241, "highest_NQR_line_MHz": 0.185}, "H2": {"Vzz_1e21_V_per_m2": 3.28, "asymmetry": 0.07, "isotope": "2H", "quadrupole_coupling_size_MHz": 0.226, "highest_NQR_line_MHz": 0.174}, "H3": {"Vzz_1e21_V_per_m2": 3.27, "asymmetry": 0.07, "isotope": "2H", "quadrupole_coupling_size_MHz": 0.226, "highest_NQR_line_MHz": 0.174}, "H4": {"Vzz_1e21_V_per_m2": 3.27, "asymmetry": 0.07, "isotope": "2H", "quadrupole_coupling_size_MHz": 0.226, "highest_NQR_line_MHz": 0.174}, "H5": {"Vzz_1e21_V_per_m2": 3.28, "asymmetry": 0.08, "isotope": "2H", "quadrupole_coupling_size_MHz": 0.226, "highest_NQR_line_MHz": 0.174}, "H6": {"Vzz_1e21_V_per_m2": 3.51, "asymmetry": 0.08, "isotope": "2H", "quadrupole_coupling_size_MHz": 0.243, "highest_NQR_line_MHz": 0.187}, "Cl1": {"Vzz_1e21_V_per_m2": -4.56, "asymmetry": 0.46, "Vzz_axis": "at 88° to its shortest bond (to Lu)", "isotope": "35Cl", "quadrupole_coupling_size_MHz": 9.0, "highest_NQR_line_MHz": 4.66}, "Cl2": {"Vzz_1e21_V_per_m2": -5.13, "asymmetry": 0.28, "Vzz_axis": "at 87° to its shortest bond (to Lu)", "isotope": "35Cl", "quadrupole_coupling_size_MHz": 10.1, "highest_NQR_line_MHz": 5.13}, "Cl3": {"Vzz_1e21_V_per_m2": 3.15, "asymmetry": 0.19, "Vzz_axis": "towards a neighbouring Lu", "isotope": "35Cl", "quadrupole_coupling_size_MHz": 6.23, "highest_NQR_line_MHz": 3.13}, "Cl4": {"Vzz_1e21_V_per_m2": 3.07, "asymmetry": 0.21, "Vzz_axis": "towards a neighbouring Lu", "isotope": "35Cl", "quadrupole_coupling_size_MHz": 6.06, "highest_NQR_line_MHz": 3.05}, "Cl5": {"Vzz_1e21_V_per_m2": -5.23, "asymmetry": 0.31, "Vzz_axis": "at 88° to its shortest bond (to Lu)", "isotope": "35Cl", "quadrupole_coupling_size_MHz": 10.3, "highest_NQR_line_MHz": 5.25}, "Cl6": {"Vzz_1e21_V_per_m2": -4.58, "asymmetry": 0.45, "Vzz_axis": "at 88° to its shortest bond (to Lu)", "isotope": "35Cl", "quadrupole_coupling_size_MHz": 9.05, "highest_NQR_line_MHz": 4.68}}}, "ground_state": {"method": "r²SCAN+rVV10", "program": "dft", "energy_above_hull_meV_per_atom": 0, "magnetic_order": "none"}, "notes_on_the_results": {"notes": ["By Löwdin's projections, Cl2's p orbital along the axis of Vzz holds 1.87 electrons, and the two across it 1.79 each on average; Cl5's p orbital along the axis of Vzz holds 1.87 electrons, and the two across it 1.80 each on average; Cl6's p orbital along the axis of Vzz holds 1.86 electrons, and the two across it 1.80 each on average. These counts move charge from anions to cations, so they compare only between sites with like neighbours, and to about 0.03 electron. In our tests an imbalance of under 0.2 electron followed the gradient poorly.", "Where the asymmetry is near 1, Vzz's sign and axis say little."]}, "run_times": {"this_property": ["r²SCAN+rVV10 single point with electric field gradients (32 atoms, 72 k-points): 32 s on 16 vCPUs (Intel Xeon).", "r²SCAN+rVV10 single point (32 atoms, 72 k-points): 60 s on 16 vCPUs (Intel Xeon).", "Together these used 25 vCPU-minutes."]}}